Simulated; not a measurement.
{"formula": "Mg2RhIrO8", "space_group": "Cmmm", "property": "Mössbauer parameters", "of": {"nucleus": "193Ir"}, "method": {"name": "r²SCAN", "program": "dft", "known_error": "These runs use the DFT code's usual PAW data, as the ground state did."}, "notes": ["The hyperfine field rests on the calculated magnetic order, leaves out its orbital and dipolar parts, which can be as large, and isn't given as a value. It has hardly been tested at this nucleus, and may be several times off.", "Spin–orbit coupling is left out, which can move the gradients at and beside Ir. In our tests it moved some heavy elements' by next to nothing, and Bi's in Bi₂Se₃ by over half.", "The gradients are those of the magnetic state, whose order, uneven filling of the orbitals or slight distortion can give a site a gradient or an asymmetry that the structure's symmetry forbids.", "Where the asymmetry is near 1, the signs and Vzz's axis say little.", "The remaining notes are on the crystal's structure and ground state.", "Without a U, r²SCAN can turn an insulating oxide or halide with moments into a metal.", "The magnetic orders were compared without spin–orbit coupling, which is strong on Rh, and can change which is lowest.", "r²SCAN can give a metal moments that are too large, or that the real one lacks, and can choose the wrong order."], "caution": "The crystal's structure or ground state is in some doubt; see the notes after the results.", "structure": {"cell": {"a": 6.406, "b": 6.575, "c": 6.143}, "sites": [["Mg", "4k", 0, 0, 0.2458], ["Rh", "2b", 0.5, 0, 0], ["Ir", "2c", 0.5, 0, 0.5], ["O", "4g", 0.2116, 0, 0], ["O", "4h", 0.2158, 0, 0.5], ["O", "8n", 0, 0.3124, 0.2559]], "relaxed_in": "r²SCAN", "starting_structure": "a calculated one from the Alexandria database"}, "values": {"sites": {"Ir": {"isomer_shift_mm_per_s": 1.52, "quadrupole_splitting_mm_per_s": 3.25, "Vzz_1e21_V_per_m2": 18.6, "asymmetry": 0.92, "Vzz_axis": "along a (towards a neighbouring O)", "contact_hyperfine_field_T": null}}}, "ground_state": {"method": "r²SCAN", "program": "dft", "energy_above_hull_meV_per_atom": 100, "magnetic_order": "ferromagnetic", "kind_of_order_is_decided_in_this_method": false}, "notes_on_the_results": {"notes": ["The parameters are for atoms at rest. Velocities are for the γ ray of 73 keV. The splitting has the sign of eQVzz, for the ground level's tabulated quadrupole moment Q of +751 mb (Stone, IAEA, INDC(NDS)-0833, 2021).", "At Ir the calculation gives a contact hyperfine field of −6.1 T, counted as positive along the crystal's net spin moment.", "By Löwdin's projections in the DFT code, Ir's d orbitals hold 6.51 electrons, and dxy + dx²−y² − (dxz + dyz)/2 − dz² is +0.65, with z along the axis of Vzz. These counts move charge from anions to cations, so they compare only between sites with like neighbours, and to about 0.03 electron. A positive imbalance makes Vzz more positive, but uneven p orbitals, which aren't counted, often outweigh it.", "The isomer shift is against Ir metal, from the density at the nucleus by a straight line that is fitted to the measured shifts of 7 sites. So few sites make the known error itself unsure, and five of them are complex ions, which we calculated in salts of our own choice.", "The remaining notes are on the crystal's structure and ground state.", "The magnetic order is undecided, since the lowest states are too close to rank with confidence."]}, "run_times": {"this_property": ["r²SCAN single point with electric field gradients (12 atoms, 1,372 k-points, spin-polarised): 77 s on 4 vCPUs (Intel Xeon).", "r²SCAN single point with electric field gradients on a coarser k-mesh as a check (12 atoms, 648 k-points, spin-polarised): 2.7 min on 4 vCPUs (Intel Xeon).", "r²SCAN single point (12 atoms, 784 k-points, spin-polarised): 41 s on 16 vCPUs (AMD EPYC).", "Together these used 27 vCPU-minutes."]}}